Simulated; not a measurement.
{"formula": "Ca5(PO4)3Br", "space_group": "P6_3/m", "property": "large polarons", "method": {"name": "r²SCAN, by Fröhlich's model and Feynman's solution of it, from the band masses, the Born charges and the vibrations at Γ", "program": "dft", "known_error": "In our tests on six simple semiconductors and halides, the electrons' coupling lay within 20% of the value that follows from measurements in five (listed by Devreese, arXiv:cond-mat/0004497) and was half of it in CuCl (whose measured phonon we took from memory), and holes, edges of d or f bands and compounds of Pb, Bi or Po weren't tested."}, "notes": ["Spin–orbit coupling is left out. Where an edge is made of the levels of Br, other than s levels, it can change that carrier's mass severalfold, and the other values change with the mass.", "Masses are in electron masses, at the polar phonons' energy from each band edge, and α is the Fröhlich coupling. The model leaves out short-range forces, which can trap a carrier whatever its α.", "The remaining notes are on the crystal's structure and ground state.", "The gap in r²SCAN is typically 20 to 30% too narrow, by our tests."], "values": {"electron_frohlich_coupling": 2.86, "electron_polaron_binding_meV": 157, "electron_polaron_mass_m_e": 0.93, "hole_frohlich_coupling": 8.52, "hole_polaron_binding_meV": null, "hole_polaron_mass_m_e": null, "mean_longitudinal_polar_phonon_meV": 53}, "structure": {"cell": {"a": 9.811, "c": 6.688}, "sites": [["Ca", "4f", "1/3", "2/3", 0.0055], ["Ca", "6h", 0.2706, 0.0207, 0.25], ["P", "6h", 0.4147, 0.3806, 0.25], ["O", "6h", 0.1422, 0.6404, 0.25], ["O", "6h", 0.5368, 0.1343, 0.25], ["O", "12i", 0.0852, 0.3583, 0.5642], ["Br", "2b", 0, 0, 0]], "relaxed_in": "r²SCAN", "starting_structure": "a calculated one from the Materials Cloud three-dimensional crystals database, as copied in the data set Massive Atomic Diversity"}, "ground_state": {"method": "r²SCAN", "program": "dft", "energy_above_hull_meV_per_atom": 0, "magnetic_order": "none"}, "notes_on_the_results": {"notes": ["ε∞ is 2.94 and ε₀ is 9.98, and 1/ε∞ − 1/ε₀, as a mean over directions, is 0.239. The longitudinal polar modes that screen most lie between 22 and 138 meV. One mean stands for them only roughly.", "Electrons, at Γ: the conductivity mass is 0.51, and α uses ⟨√m⟩² = 0.50. Summed over the polar modes, α is 2.86, and with a mean phonon of 53 meV the length √(ħ/2mω) is 12.0 Å. The polaron is bound by 157 meV, and its mass is 0.93.", "Holes, at K: the conductivity mass is 0.81, and α uses ⟨√m⟩² = 4.1. Summed over the polar modes, α is 8.52, and with a mean phonon of 52 meV the length √(ħ/2mω) is 4.2 Å. The polaron is bound by 552 meV, and its mass is 390. With the band's anisotropy, the coupling adds to the polaron's mass, to first order, as α = 18.85 would in a round band. By direction and band, the masses run from about 0.27 to 190 or more, so one mass stands for them only roughly. The polaron's binding and mass count as no value, since so strongly coupled a carrier may well trap itself and hop, which a large polaron's model doesn't describe.", "Each band within 0.12 eV of an edge is calculated out to 0.4 Å⁻¹ from it, and interpolated smoothly between the calculated directions. The conductivity mass is from the carriers' mean squared speed in those bands, by Boltzmann's weights. Their kT is set to two fifths of the phonons' energy, so that a parabolic band's current would be carried at that energy.", "For the coupling and the range of masses, a band is taken as a parabola in each direction, which understates α and the polaron's mass where it flattens further out. Where it doesn't reach the phonons' energy, the parabola is fitted where it comes nearest to that, and is rough. In the coupling, a split-off band counts by its Boltzmann factor at 300 K, or is left out if it's over 0.04 eV away and flat in some direction. A polaron's mass is the conductivity mass times the factor that Feynman's whole solution gives for the ellipsoid that best fits its band."]}, "run_times": {"this_property": ["r²SCAN DFPT Γ-point phonons, permittivity and Born charges with their ground state (42 atoms, 36 k-points, further k-points of its own for the field's response): 2.6 min on 16 vCPUs (AMD EPYC).", "r²SCAN single point with band energies, 2 runs (42 atoms, 36 k-points): 26 s (bands at 49 k-points) and 42 s (bands at 71 k-points) on 16 vCPUs.", "r²SCAN single point with band energies (42 atoms, 36 k-points, bands at 1 k-point): 20 s on 4 vCPUs (AMD EPYC).", "r²SCAN single point with band energies (42 atoms, 36 k-points, bands at 169 k-points): 1.9 min on 16 vCPUs (Intel Xeon).", "Together these used 91 vCPU-minutes."]}}